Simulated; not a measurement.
{"formula": "PtAu2Ga6", "space_group": "Immm", "property": "optical response and colour of a metal", "method": {"name": "r²SCAN", "program": "dft", "known_error": "In our tests on 21 metals, its reflectance near 633 nm missed the measured one by 4 percentage points in the median, but by 19 to 28 in copper, TiN and AuAl₂, and in an earlier test by 38 in VN."}, "notes": ["The spectrum is that of independent particles, without local fields or spin–orbit coupling. The free electrons' damping isn't calculated, but taken as 0.1 eV. The transitions between bands are smeared by 0.1 eV, and their lifetimes, which would smooth peaks and dips, are left out.", "A reflectance is a flat surface's at normal incidence, and the colour is that of its mirror reflection in daylight. They and ε are means over polarisations. The film is free-standing and has that mean ε, and the sunlight is AM1.5G. The sphere is far smaller than the wavelength, and a value for a range is a mean over photon energy. The dip is the lowest clear local minimum from 390 to 750 nm, and its place is only rough.", "r²SCAN puts the filled d bands of Au too high, so any transitions from them begin too low, in a true metal by some tenths of an eV.", "The lowest plasmon is taken as the first energy at which ε₁ rises through zero with an ε₂ under 2, or under 5 if that zero is sharp. The strongest peak of energy loss can lie far higher. Over 8 eV ε₁ often grazes zero, so the plasmon can be many eV wide, and another zero could have counted. Its energy hasn't been tested against measurement."], "structure": {"cell": {"a": 4.266, "b": 6.052, "c": 12.805}, "sites": [["Pt", "2a", 0, 0, 0], ["Au", "4i", 0, 0, 0.3337], ["Ga", "4h", 0, 0.2603, 0.5], ["Ga", "8l", 0, 0.245, 0.1629]], "relaxed_in": "r²SCAN", "starting_structure": "a guess, made by putting other elements into another crystal's structure, and relaxing or resizing it with learned potentials"}, "values": {"unscreened_plasma_energy_of_free_electrons_eV": 7.44, "least_unscreened_plasma_energy_over_polarisations_eV": 7.31, "polarisation_of_plasmon_and_onset": "none, as they are those of the mean ε", "lowest_plasmon_eV": 14.85, "interband_onset_eV": null, "reflectance_percent": {"450 nm": 58, "550 nm": 54, "633 nm": 67, "650 nm": 69}, "permittivity_at_633_nm": {"ε1": -11, "ε2": 12}, "dip_in_reflectance": {"wavelength_nm": 520, "reflectance_percent": 50}, "interband_ε2": {"0.5 eV": 53, "0.75 eV": 38, "1 eV": 27, "1.25 eV": 20, "1.5 eV": 14, "2 eV": 11, "3 eV": 19, "5 eV": 4.0}, "plasmonic_quality_−ε1/ε2_at_633_nm": 0.85, "colour_CIELAB": {"L*": 80, "a*": 11, "b*": -1, "C*": 11}, "sunlight_absorbed_by_an_opaque_piece_percent": 26, "daylight_through_a_10_nm_film_percent": 31, "width_of_hyperbolic_range_eV": 0.0, "absorption_of_a_small_sphere_in_water_um2_per_um3": {"400 to 700 nm": 15, "700 to 1350 nm": 3.1}, "mean_interband_ε2_from_800_to_2500_nm": 29}, "ground_state": {"method": "r²SCAN", "program": "dft", "energy_above_hull_meV_per_atom": 0, "magnetic_order": "none"}, "notes_on_the_results": {"notes": ["The free electrons' plasma energy is 7.44 eV (7.6 along a, 7.3 along b and 7.4 along c). With the transitions between bands, the lowest plasmon lies at 14.85 eV, where the mean ε₁ rises through zero and ε₂, with the free electrons' part, is 0.78.", "Up to 8 eV, the mean ε₂ of the transitions between bands has local peaks of 21 at 2.8 eV and 5.2 at 5.8 eV. It is already over 1 at 0.3 eV, the lowest energy that is looked at, so no onset is given. A clear window, in which it stays under 1 just above the plasmon, is looked for only where the plasmon lies under 5 eV.", "Between 0.5 and 5 eV, a small sphere of it in water absorbs with its most prominent peak at 4.96 eV, where its cross-section for each volume is 120 μm² per μm³ and ε is −2.4 + 4.0i for the polarisation that absorbs most. The sphere's plasmon needs ε₁ near −3.5 and a small ε₂."]}, "run_times": {"this_property": ["r²SCAN single point with independent-particle optics (9 atoms, 360 k-points, 54 empty bands, k·p interpolation between the k-points): 30 min on 4 vCPUs (AMD EPYC)."]}}